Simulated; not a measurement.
{"formula": "Ca3Au2As", "space_group": "P-3m1", "property": "plasma frequency and Fermi velocity", "method": {"name": "r²SCAN", "program": "The DFT code and BoltzTraP2 26.3.1", "known_error": "In our tests on 28 metals, its plasma frequencies missed the measured ones by 13% in the median and were mostly too high, most of all in the magnets Fe and FeSn, at 1.7 and 2.6 times the measured."}, "notes": ["BoltzTraP2 interpolated the bands from 394 irreducible k-points. The sums over the Fermi surface are at 300 K, without spin–orbit coupling. The plasma frequency is Drude's, unscreened. All electrons are taken to have one mean free path λ, which isn't calculated. Correlations that make electrons heavier are left out."], "values": {"plasma_frequency_eV": 3.8, "rms_fermi_velocity_1e5_m_per_s": 5.81, "resistivity_times_mean_free_path_1e-16_ohm_m2": 21.7, "lowest_plasma_frequency_eV": 3.65, "highest_plasma_frequency_eV": 3.87, "resistivity_times_mean_free_path_along_best_axis_1e-16_ohm_m2": 21.0, "resistivity_times_mean_free_path_along_worst_axis_1e-16_ohm_m2": 23.3}, "structure": {"cell": {"a": 5.045, "c": 6.435}, "sites": [["Ca", "1a", 0, 0, 0], ["Ca", "2d", "1/3", "2/3", 0.3437], ["Au", "2d", "1/3", "2/3", 0.8737], ["As", "1b", 0, 0, 0.5]], "relaxed_in": "r²SCAN", "starting_structure": "a calculated one from the Alexandria database"}, "ground_state": {"method": "r²SCAN", "program": "dft", "energy_above_hull_meV_per_atom": 68, "magnetic_order": "none"}, "notes_on_the_results": {"notes": ["The plasma frequency is 3.87 eV in the ab plane and 3.65 along c, with a root mean square of 3.80. On their own k-mesh, these sums have 0.39 states per eV and atom at the Fermi level.", "The resistivity times λ is 21.0 × 10⁻¹⁶ Ω m² in the ab plane and 23.3 along c, with a harmonic mean of 21.7."]}, "run_times": {"this_property": ["r²SCAN single point with band energies, 2 runs (6 atoms, 384 k-points): 12 s (bands at 62 k-points) and 13 s (bands at 182 k-points) on 4 vCPUs (AMD EPYC).", "r²SCAN single point with band energies, 3 runs (6 atoms, 384 k-points): from 8 s to 9 s (both of those: bands at 320 k-points) on 16 vCPUs (AMD EPYC), summing to 26 s.", "BoltzTraP2, band interpolation and Boltzmann transport, 3 runs (6 atoms, 4 bands): from 6 s (62 irreducible k-points) to 6 s (394 irreducible k-points) on 4 vCPUs (AMD EPYC), summing to 18 s.", "Together these used 9.8 vCPU-minutes."]}}